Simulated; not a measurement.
{"material": "amorphous Zn₅₉In₃₃Ga₈ oxide", "family": "amorphous oxide semiconductors", "design": {"base": "Zn", "second": "Ga", "second_percent": 8, "third": "In", "third_percent": 33, "fourth": null, "fourth_percent": 0}, "nominal_atomic_percent": {"Ga": 3.63, "In": 14.97, "O": 54.65, "Zn": 26.76}, "method": "One cell of this glass, which learned potentials quenched from the melt and DFT then relaxed. One cell's values scatter about the glass's. Springs kept the hot anions from pairing. So fast a quench leaves more disorder than a real glass has, and the composition may really crystallise or unmix. VASP then calculated the cells in r²SCAN+rVV10 at one k-point, without spin. A cell counts as relaxed if no force is over 0.15 eV/Å. A learned potential proposes how the ions follow a strain or a field, and directions in which it slides are pinned. That can leave one cell's modulus a fifth too high. The moduli are Voigt's averages, an upper bound. Neighbours are counted within 1.32 times the cation's usual distance to its three nearest anions, and their means are over the cations. The mean bond length averages each kind of bond's median. The formation energy is from the elements' crystals and molecules, whose runs had their own cutoff and k-meshes, with no correction. The electrons' responses are plain r²SCAN's. ε∞ is from our DFT code, by perturbation theory on a 3×3×3 mesh, with the cells as VASP had relaxed them. The ions' part of κ is VASP's, with Born charges from a finite field at one k-point. The spectrum is VASP's, of independent electrons on a 3×3×3 mesh, with the empty bands raised by HSE06's shift. Tauc's line is fitted where α is 30,000 to 200,000 per cm, and no gap is given where it ends well below the cells' lowest transitions. The index is at 633 nm, from our DFT code's ε∞, with that spectrum's dispersion.", "check_against_measurements": {"summary": "Against measurements on dense films and bulk glasses of oxides and oxynitrides, this method's mean error, and its root-mean-square error in a change, were: density 1% low and 5% (45 cases); Young's modulus 18% low and 21% (29 cases); index 1% high and 3% (34 cases); dielectric constant κ 3% low and 37% (76 cases); Tauc gap 13% low and 23% (31 cases, and 1 with no value). Over amorphous materials of all sorts, they were 1% high and 2% for 50 bond lengths, and 1% high and 13% for 53 coordination numbers. No formation energy or thermal conductivity was compared. Those cases had ε∞ from VASP's finite field at one k-point, so the index and κ with our DFT code's ε∞ haven't been compared with measurements.", "properties": {"density": {"bar": "met", "least_change_taken_as_resolved": "12%"}, "Young's modulus": {"bar": "missed, with an error in a change of 21% (23% among films), against a bar of 11% and 64% for predicting no change", "least_change_taken_as_resolved": "26%"}, "refractive index": {"bar": "missed, with an error in a change of 4.1% among films, against a bar of 3.5% and 19% for predicting no change", "least_change_taken_as_resolved": "7%"}, "dielectric constant κ": {"bar": "missed, with an error in a change of 37% (45% among films), against a bar of 15% and 90% for predicting no change", "least_change_taken_as_resolved": "57%"}, "mean bond length": {"bar": "missed, with an error in a change of 2.7% among films, against a bar of 2% and 22% for predicting no change", "least_change_taken_as_resolved": "4%"}, "mean coordination number": {"bar": "missed, with an error in a change of 13% (15% among films), against a bar of 10% and 69% for predicting no change", "least_change_taken_as_resolved": "17%"}}}, "atoms_in_the_cell": {"Ga": 4, "In": 16, "O": 57, "Zn": 27}, "density_g_per_cm3": 6.337, "youngs_modulus_gpa": 119.391, "mean_coordination": 4.702, "mean_bond_length_angstrom": 2.045, "formation_energy_ev_per_atom": -1.691, "static_dielectric_constant": 15.929, "refractive_index": 2.188, "bulk_modulus_gpa": 130.948, "shear_modulus_gpa": 44.283, "electronic_dielectric_constant": 4.479, "hse06_gap_between_levels_at_gamma_ev": 2.36, "failures": [], "structure_from_the_learned_potential": {"cubic_cell_side_angstrom": 10.826, "positions_angstrom": {"Ga": [[7.161, 7.831, 0.713], [10.516, 8.0, 5.975], [4.87, 3.771, 7.707], [3.373, 4.597, 2.09]], "In": [[9.661, 8.69, 2.822], [10.626, 8.89, 10.056], [10.342, 6.039, 9.084], [5.617, 4.138, 4.674], [0.775, 2.557, 1.593], [2.557, 8.795, 8.611], [8.733, 0.073, 0.524], [9.767, 0.432, 7.562], [5.2, 6.813, 6.774], [1.545, 10.16, 2.305], [4.328, 9.837, 5.441], [9.644, 5.894, 1.307], [2.168, 5.694, 6.575], [4.626, 9.791, 0.531], [9.023, 3.163, 10.309], [6.622, 1.123, 5.716]], "O": [[1.095, 4.332, 5.346], [9.113, 10.076, 9.173], [6.931, 5.846, 5.665], [1.545, 4.229, 2.538], [3.661, 2.406, 8.073], [6.824, 2.607, 3.624], [7.06, 9.484, 10.715], [6.445, 9.94, 4.906], [8.212, 7.306, 2.181], [2.169, 1.273, 2.453], [9.461, 5.105, 3.448], [5.863, 3.3, 9.314], [6.268, 3.134, 6.504], [6.768, 8.11, 7.425], [8.486, 4.796, 8.745], [9.189, 7.247, 10.491], [0.36, 7.094, 2.206], [5.12, 0.385, 2.177], [3.887, 3.462, 3.615], [7.477, 1.738, 0.418], [1.373, 10.22, 9.554], [4.645, 7.779, 4.93], [1.451, 1.572, 5.358], [8.151, 4.334, 1.062], [3.245, 10.347, 7.21], [2.156, 2.678, 10.654], [6.23, 6.359, 0.069], [4.77, 0.715, 10.179], [3.012, 5.583, 0.315], [3.137, 7.395, 7.181], [9.408, 3.941, 6.32], [4.565, 1.083, 5.164], [4.13, 4.813, 6.196], [0.144, 9.628, 6.679], [6.163, 5.517, 3.132], [4.793, 3.576, 1.167], [10.479, 9.736, 1.119], [4.321, 8.473, 9.711], [2.619, 9.611, 4.211], [9.85, 6.901, 7.265], [3.252, 6.374, 2.847], [10.667, 4.597, 10.735], [1.159, 4.818, 8.219], [10.34, 1.628, 0.19], [5.749, 8.477, 1.919], [9.03, 7.977, 4.801], [0.573, 1.722, 7.951], [6.397, 0.286, 7.795], [1.076, 7.039, 5.135], [8.73, 0.92, 5.769], [2.773, 8.965, 1.239], [8.303, 10.444, 2.609], [8.561, 1.939, 8.652], [1.151, 7.381, 9.626], [0.006, 10.135, 3.779], [5.071, 5.588, 8.487], [10.004, 2.347, 3.135]], "Zn": [[7.161, 9.446, 8.743], [4.365, 6.593, 10.083], [2.397, 1.486, 6.986], [7.992, 3.204, 7.372], [3.916, 1.385, 3.354], [10.143, 3.568, 4.627], [2.714, 7.674, 4.264], [8.359, 3.378, 2.762], [4.124, 2.576, 10.36], [1.794, 4.491, 10.062], [7.892, 6.246, 3.935], [8.482, 5.702, 6.747], [4.511, 0.5, 8.282], [9.391, 0.656, 3.954], [1.15, 1.254, 9.772], [1.21, 10.5, 5.294], [2.179, 3.03, 4.382], [6.742, 5.146, 9.431], [5.065, 7.132, 3.084], [6.075, 2.033, 1.78], [0.667, 5.704, 3.65], [2.104, 7.155, 1.155], [7.503, 8.612, 5.777], [6.26, 4.844, 1.31], [6.459, 10.017, 2.959], [0.29, 3.421, 7.126], [6.664, 1.491, 9.416]]}}, "structure_relaxed_by_dft": {"cubic_cell_side_angstrom": 10.79, "positions_angstrom": {"Ga": [[7.184, 7.794, 0.68], [10.494, 7.984, 5.961], [4.841, 3.755, 7.678], [3.361, 4.585, 2.072]], "In": [[9.631, 8.658, 2.819], [10.562, 8.865, 10.01], [10.303, 6.008, 9.081], [5.587, 4.125, 4.66], [0.763, 2.555, 1.583], [2.552, 8.777, 8.595], [8.7, 0.081, 0.533], [9.734, 0.438, 7.536], [5.181, 6.793, 6.746], [1.541, 10.122, 2.282], [4.317, 9.804, 5.426], [9.612, 5.863, 1.329], [2.159, 5.686, 6.544], [4.632, 9.75, 0.537], [8.98, 3.148, 10.283], [6.6, 1.134, 5.659]], "O": [[1.087, 4.326, 5.339], [9.069, 10.042, 9.13], [6.901, 5.829, 5.657], [1.534, 4.21, 2.545], [3.622, 2.404, 8.06], [6.799, 2.57, 3.638], [7.034, 9.477, 10.687], [6.424, 9.91, 4.891], [8.188, 7.277, 2.195], [2.158, 1.269, 2.426], [9.436, 5.08, 3.445], [5.857, 3.279, 9.276], [6.236, 3.124, 6.473], [6.748, 8.074, 7.412], [8.473, 4.781, 8.721], [9.115, 7.228, 10.474], [0.365, 7.078, 2.192], [5.095, 0.371, 2.175], [3.881, 3.439, 3.594], [7.448, 1.74, 0.428], [1.35, 10.18, 9.513], [4.624, 7.754, 4.916], [1.417, 1.585, 5.321], [8.122, 4.32, 1.061], [3.211, 10.313, 7.173], [2.151, 2.662, 10.634], [6.217, 6.331, 0.054], [4.758, 0.703, 10.139], [3.016, 5.551, 0.301], [3.124, 7.367, 7.195], [9.366, 3.94, 6.3], [4.53, 1.092, 5.163], [4.1, 4.801, 6.157], [0.16, 9.608, 6.679], [6.152, 5.48, 3.127], [4.783, 3.55, 1.156], [10.444, 9.697, 1.113], [4.326, 8.457, 9.666], [2.631, 9.598, 4.173], [9.836, 6.895, 7.272], [3.254, 6.345, 2.831], [10.636, 4.571, 10.722], [1.152, 4.822, 8.198], [10.298, 1.615, 0.19], [5.745, 8.431, 1.899], [9.004, 7.941, 4.794], [0.571, 1.722, 7.925], [6.368, 0.287, 7.739], [1.09, 7.034, 5.115], [8.704, 0.918, 5.748], [2.777, 8.929, 1.227], [8.281, 10.41, 2.604], [8.536, 1.931, 8.627], [1.152, 7.344, 9.689], [0.018, 10.083, 3.776], [5.053, 5.563, 8.448], [9.971, 2.338, 3.114]], "Zn": [[7.118, 9.426, 8.712], [4.36, 6.572, 10.038], [2.378, 1.486, 6.947], [7.953, 3.19, 7.344], [3.884, 1.366, 3.346], [10.126, 3.537, 4.623], [2.699, 7.663, 4.182], [8.32, 3.361, 2.764], [4.111, 2.558, 10.325], [1.808, 4.461, 10.009], [7.869, 6.23, 3.938], [8.46, 5.703, 6.727], [4.487, 0.495, 8.244], [9.377, 0.652, 3.945], [1.151, 1.252, 9.74], [1.225, 10.467, 5.28], [2.177, 3.04, 4.363], [6.721, 5.118, 9.392], [5.063, 7.105, 3.073], [6.045, 2.02, 1.781], [0.679, 5.691, 3.64], [2.046, 7.147, 1.035], [7.487, 8.599, 5.77], [6.232, 4.828, 1.303], [6.444, 9.964, 2.947], [0.278, 3.422, 7.118], [6.643, 1.466, 9.383]]}}, "run_times": ["r²SCAN response to a field in our DFT code, 4 runs (97 to 104 atoms): 27 to 40 s each on one H100."]}